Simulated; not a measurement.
{"formula": "SrMg2CrN4", "space_group": "Pmn2_1", "property": "piezoelectric response", "method": {"name": "r²SCAN, from the Berry phases and stresses of strained cells, the Born charges and the vibrations at Γ, at 0 K", "program": "dft", "known_error": "In our tests of r²SCAN on three crystals like wurtzite, d₃₃ was 2 to 20% from the measured one, and a soft crystal's coefficients, or those whose electrons' and atoms' parts largely cancel, can be much further off."}, "notes": ["The coefficients are the independent ones of one domain, in Voigt's notation, with x along a and y in the plane of a and b. e is for a held strain, and d for a free crystal. Both change sign in the inverted crystal.", "The remaining notes are on the crystal's structure and ground state.", "The gap in r²SCAN is typically 20 to 30% too narrow, by our tests."], "values": {"largest_longitudinal_e_C_per_m2": 0.67, "largest_longitudinal_d_pC_per_N": 6.4, "largest_shear_d_pC_per_N": 23.1, "size_of_hydrostatic_d_pC_per_N": 1.6, "largest_longitudinal_g_mV_m_per_N": 53.4, "largest_thickness_coupling_k2_percent": 1.9, "largest_shear_thickness_coupling_k2_percent": 13.5, "largest_clamped_film_e31f_C_per_m2": 1.13, "largest_harvesting_figure_GPa": 11.8, "e_C_per_m2": {"e15": 0.08, "e24": 0.7, "e31": 0.53, "e32": 0.12, "e33": -0.67}, "d_pC_per_N": {"d15": 1.2, "d24": 23.1, "d31": 8.6, "d32": -4.0, "d33": -6.2}, "elastic_constants_GPa": {"C11": 184, "C12": 115, "C13": 94.7, "C22": 138, "C23": 50.1, "C33": 206, "C44": 30.3, "C55": 66.1, "C66": 67.2}}, "structure": {"cell": {"a": 7.235, "b": 5.597, "c": 5.391}, "sites": [["Sr", "2a", 0, 0.1592, 0], ["Mg", "4b", 0.2433, 0.333, 0.4862], ["Cr", "2a", 0, 0.8011, 0.4772], ["N", "2a", 0, 0.1175, 0.512], ["N", "2a", 0, 0.739, 0.1604], ["N", "4b", 0.1924, 0.6755, 0.6116]], "relaxed_in": "r²SCAN", "starting_structure": "a calculated one from the Alexandria database"}, "ground_state": {"method": "r²SCAN", "program": "dft", "energy_above_hull_meV_per_atom": 43, "magnetic_order": "none"}, "notes_on_the_results": {"notes": ["The longitudinal e is largest in size along c, at −0.67 C/m². Of that, +0.85 comes from the electrons with the atoms held, and −1.52 from the atoms' shifts.", "A plate's most nearly longitudinal thickness vibration has a coupling k² of up to 1.9%, with the plate's normal along c. Along it, the static permittivity with the cell held is 12.7, and the stiffness against stretching is 206 GPa. A shear thickness vibration's k² is up to 13.5%, with the normal along b. Its motion is along (x, y, z) = (0.00, 0.00, 1.00), with an e of 0.70 C/m² in size and a stiffness at zero field of 30.3 GPa. The static permittivity along that normal is 11.7.", "In a film that its substrate holds in the plane, the transverse coefficient e₃₁,f, which is the charge on its faces for a stretch in the plane, is up to 1.13 C/m² in size, with the film's normal along (x, y, z) = (0.00, 0.91, 0.41). With that normal, e₃₁,f is −1.13 C/m² for a stretch along (x, y, z) = (0.00, −0.41, 0.91), against −0.15 for one across that. Of the −1.13, +0.43 comes from the electrons with the atoms held, and −1.56 from the atoms' shifts. The harvesting figure e₃₁,f²/ε is up to 11.8 GPa, with the normal along (x, y, z) = (0.00, 0.91, 0.42), where the film's relative permittivity is 12.2.", "In size, the largest longitudinal d is 6.4 pC/N, along (x, y, z) = (0.00, 0.87, 0.50). The largest voltage coefficient g of a plate with electrodes on its faces, which is d over the free crystal's permittivity, both along its normal, is 53.4 mV m/N, along (x, y, z) = (0.00, 0.87, 0.50). The largest shear coefficient of any cut is 23.1 pC/N in size, with the field along b, and the shear in a plane that contains the field. The hydrostatic coefficient, which is the polarisation that an equal pressure on all sides gives, is 1.6 pC/N in size. For a field along the polar axis, in whichever sense gives the larger result, the least of the three principal strain coefficients is −6.2 pC/N."]}, "run_times": {"this_property": ["r²SCAN DFPT Γ-point phonons, permittivity and Born charges with their ground state (16 atoms, 72 k-points, further k-points of its own for the field's response): 31 s on 16 vCPUs (AMD EPYC).", "r²SCAN single point with Berry-phase polarisation (16 atoms, 180 k-points): 43 s on 4 vCPUs (Intel Xeon).", "r²SCAN single point with Berry-phase polarisation, 6 runs (16 atoms, 180 k-points): 12 to 21 s each on 16 vCPUs (Intel Xeon), summing to 1.8 min.", "Together these used 40 vCPU-minutes."]}}